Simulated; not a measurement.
{"formula": "Ba3Pd4Sb4", "space_group": "C2/m", "property": "orbital make-up of the electronic states", "method": {"name": "r²SCAN+rVV10, with Löwdin's projections of the states", "program": "our DFT code", "known_error": "In our tests on 61 crystals, our DFT code and VASP agreed within 0.05 eV on a centre and 1 point on a share nine times in ten, but another choice of orbitals often changes a share by 10 to 60% of itself, and typically moves a centre by 0.1 eV, or by 0.3 for an early metal's d and 0.7 for a metal's p."}, "notes": ["Our DFT code projects the states on free atoms' orbitals, made orthogonal by Löwdin's method, and our own script averages over energy, so counts and shares are approximate.", "A shell's centre is the mean energy of the middle 80% of its filled states, over all its element's atoms, and its marks are the means around their 10% and 90% points. Its count includes its share of the bonds, so a formally empty shell has one too.", "Energies are from the Fermi level, and states are counted down to −12 eV, or −17 for Ba 5p, Sb 5s and Sb 5p. A shell may have gaps between its marks, so its centre is a mean and needn't be a level. Weight in a distant band can pull a mark far out, and the centre too.", "Densities of states are of both spins, and are converged to about 5%, except beside narrow peaks and in dips. Those at the Fermi level are averaged over about 0.1 eV, so beside a steep edge they take in its tail.", "The rest of the states lies in shells that aren't named, such as most elements' outer s, or in no orbital, as between the atoms. Most metals' empty p shells aren't projected on, so their neighbours' counts and shares take in part of that weight.", "The empty d shell of Ba is projected on for the shares, and not for the counts.", "The d shell of Ba is wide enough to take in part of the neighbours' states, so its weight at the Fermi level can be too high.", "These states are calculated without spin–orbit coupling, which would split Ba 5p and Sb 5p."], "values": {"filled_shells": {"Ba 5p": {"electrons_per_atom": 6.0, "centre_eV": -13.45, "lower_mark_eV": -13.7, "upper_mark_eV": -12.8}, "Pd 4d": {"electrons_per_atom": 9.5, "centre_eV": -2.92, "lower_mark_eV": -4.3, "upper_mark_eV": -1.6}, "Sb 5s": {"electrons_per_atom": 1.7, "centre_eV": -9.49, "lower_mark_eV": -10.5, "upper_mark_eV": -5.1}, "Sb 5p": {"electrons_per_atom": 4.0, "centre_eV": -2.72, "lower_mark_eV": -5.0, "upper_mark_eV": -0.5}}, "states_at_the_fermi_level_per_eV_per_atom": 0.45, "mean_states_per_eV_per_atom_in_ranges_from_the_fermi_level": {"−1.5 to 0 eV": 0.64, "−0.3 to 0 eV": 0.5, "0 to 0.3 eV": 0.4, "0 to 1.5 eV": 0.35}, "shares_at_the_fermi_level_percent": {"Sb 5p": 42, "Pd 4d": 27, "Ba 5d": 22, "Sb 5s": 2, "the rest": 7}, "states_at_the_fermi_level_per_eV_per_atom_of_its_element": {"Ba 5d": 0.36, "Pd 4d": 0.33, "Sb 5s": 0.029, "Sb 5p": 0.52}}, "structure": {"cell": {"a": 26.788, "b": 4.687, "c": 4.813, "beta": 99.66}, "sites": [["Ba", "2a", 0, 0, 0], ["Ba", "4i", 0.3489, 0, 0.8584], ["Pd", "4i", 0.1012, 0, 0.5903], ["Pd", "4i", 0.2489, 0, 0.2101], ["Sb", "4i", 0.2017, 0, 0.6744], ["Sb", "4i", 0.445, 0, 0.4485]], "relaxed_in": "r²SCAN+rVV10", "starting_structure": "a calculated one from the Alexandria database"}, "ground_state": {"method": "r²SCAN+rVV10", "program": "our DFT code", "energy_above_hull_meV_per_atom": 0, "magnetic_order": "none"}, "notes_on_the_results": {"notes": ["Within 1.5 eV of the Fermi level the density of states, per eV and atom and averaged over about 0.1 eV, is highest (0.88) at −1.25 eV. Within 1.5 eV of the Fermi level it is lowest (0.27) at +1.15 eV."]}, "run_times": {"this_property": ["Our DFT code, r²SCAN+rVV10 single point with density of states, 2 runs (11 atoms, 8×8×8 k-mesh, 14×14×14 k-mesh for the density of states): 2.0 to 2.6 min each on 16 vCPUs (AMD EPYC).", "Of these, the runs added for the analysis of the shells (methods run: r²SCAN+rVV10) used 42 vCPU-minutes.", "Of these, the runs added for the analysis of the Fermi level (methods run: r²SCAN+rVV10) used 33 vCPU-minutes.", "A calculation may also rest on runs that weren't added for it."]}}